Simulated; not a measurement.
{"formula": "Na2MnTe2", "space_group": "Ibam", "property": "orbital make-up of the electronic states", "method": {"name": "r²SCAN+rVV10, with Löwdin's projections of the states", "program": "our DFT code", "known_error": "In our tests on 61 crystals, our DFT code and VASP agreed within 0.05 eV on a centre and 1 point on a share nine times in ten, but another choice of orbitals often changes a share by 10 to 60% of itself, and typically moves a centre by 0.1 eV, or by 0.3 for an early metal's d and 0.7 for a metal's p."}, "notes": ["Our DFT code projects the states on free atoms' orbitals, made orthogonal by Löwdin's method, and our own script averages over energy, so counts and shares are approximate.", "A shell's centre is the mean energy of the middle 80% of its filled states, over all its element's atoms, and its marks are the means around their 10% and 90% points. Its count includes its share of the bonds, so a formally empty shell has one too.", "Energies are from the valence-band top, and states are counted down to −12 eV, or −17 for Te 5s and Te 5p. A shell may have gaps between its marks, so its centre is a mean and needn't be a level. Weight in a distant band can pull a mark far out, and the centre too.", "The shares of the highest filled and the lowest empty state are means over any states that are degenerate with them. Those within 0.3 eV can differ, since a flatter band nearby can outweigh that state.", "The rest of the states lies in shells that aren't named, such as most elements' outer s, or in no orbital, as between the atoms. Most metals' empty p shells aren't projected on, so their neighbours' counts and shares take in part of that weight.", "These states are calculated without spin–orbit coupling, which would split Te 5p.", "The remaining notes are on the crystal's structure and ground state.", "Without a U, the gap in r²SCAN+rVV10 of a compound with moments on an open d shell can be several times too narrow.", "r²SCAN+rVV10 can choose the wrong magnetic order, or give one to a crystal that really has none."], "values": {"filled_shells": {"Mn 3d": {"electrons_per_atom": 5.5, "centre_eV": -2.64, "lower_mark_eV": -3.4, "upper_mark_eV": -0.7}, "Te 5s": {"electrons_per_atom": 1.8, "centre_eV": -10.24, "lower_mark_eV": -10.6, "upper_mark_eV": -9.0}, "Te 5p": {"electrons_per_atom": 5.1, "centre_eV": -1.69, "lower_mark_eV": -3.4, "upper_mark_eV": -0.3}}, "shares_within_0.3_eV_of_the_valence_band_top_percent": {"Te 5p": 79, "Mn 3d": 18, "the rest": 3}, "shares_within_0.3_eV_of_the_conduction_band_bottom_percent": {"Mn 3d": 63, "Te 5p": 10, "Te 5s": 1, "the rest": 26}, "shares_of_the_highest_filled_state_percent": {"Te 5p": 86, "Mn 3d": 12, "the rest": 2}, "shares_of_the_lowest_empty_state_percent": {"Mn 3d": 53, "Te 5p": 11, "the rest": 36}}, "structure": {"cell": {"a": 7.104, "b": 12.727, "c": 6.343}, "sites": [["Na", "8j", 0.1639, 0.3643, 0], ["Mn", "4a", 0, 0, 0.25], ["Te", "8j", 0.2217, 0.1197, 0]], "relaxed_in": "r²SCAN+rVV10", "starting_structure": "a calculated one from the Alexandria database"}, "ground_state": {"method": "r²SCAN+rVV10", "program": "our DFT code", "energy_above_hull_meV_per_atom": 0, "magnetic_order": "antiferromagnetic"}, "run_times": {"this_property": ["Our DFT code, r²SCAN+rVV10 single point with density of states (20 atoms, 5×5×5 k-mesh, 10×10×10 k-mesh for the density of states, spin-polarised): 4.9 min on 16 vCPUs (Intel Xeon)."]}}